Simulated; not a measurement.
{"step": "BBB* → B2* + B*", "face": "CsCl-type RuSi(110)", "about": "Part of a survey of atoms and small clusters of C, B, Si and P, some with N or O, which a precursor or co-reactant might leave in the thermal atomic layer deposition of RuSi on itself. The slab was cut from the crystal at rev-vdW-DF2's lattice (a = 2.931 Å), and is 6.3 Å thick, with its lowest 50% of atoms held and Ru and Si outermost. In rev-vdW-DF2 it had the lowest surface energy of 8 endings of 5 low-index faces that aren't polar, each in its smallest cell, at chemical potentials midway between those of the film's equilibria with its two neighbouring solids. In rev-vdW-DF2's tests of this slab with Cl, CO and an adatom, a finer k-mesh than the energies' moved an energy of adsorption by up to 0.03 eV (1.5%), a wider cell (where the site was the same) by 0.02 eV (1.1%), and more held layers by 0.04 eV (2.2%), where the percentages are of those energies' mean size. The film is taken to be this form of the crystal, though it may grow in another, or be amorphous.", "method": "Plane-wave PAW DFT in our DFT code. rev-vdW-DF2 made the structures and vibrations, from starts that learned potentials proposed, and r²SCAN+rVV10, optB88-vdW and RPBE are single points on those structures. optB88-vdW is close kin to rev-vdW-DF2, so their agreement shows little, and RPBE has no dispersion, so it binds large fragments too weakly. A star marks what is adsorbed. Each fragment is alone in its cell on a clean face, where a film that grows is crowded and rough. Energies are electronic, with no zero-point energy unless they say so. The slab is Ru32Si32, with its lowest 32 atoms held, in a cell of 0.97 nm² by 20 Å, with a dipole correction. Its k-mesh is 2×2 shifted for structures and 3×3 for energies, which are extrapolated from a Gaussian smearing of 0.2 eV. Each energy had a search for lower electronic states. rev-vdW-DF2's also tested for a magnet, and the other methods have spin only where it found one. Wavenumbers are with the slab held still, so by the reduced mass the stretch of a bond to one of its atoms is too low, by up to about half where that atom is much the lighter. Reactants and products are each at their lowest found, and apart, from runs that aren't among those timed here. Atoms count as bonded within 1.22 times the sum of their covalent radii plus 0.1 Å, and hollows of different stacking aren't told apart.", "search": "The learned potential PET-MAD began 18 scans and 40 guesses with the bonds half made, and refined the lowest, which it also tried at 24 other places. Another learned potential climbed from 32 copies of the lowest tops. DFT tried 3 of the lowest paths, and a lower one may exist. Moves between sites and conformers are taken to be faster than the step. One calculator jumped between all these structures, which is the likely cause of any warning on its trajectory's energy.", "known_errors": ["Against 15 barriers of small molecules on Ru, Rh, Ir and NiAl, derived from measurements (three are those of functionals that match molecular beams, one of them RPBE), the mean absolute error was 0.41 eV (46% of the mean size) in rev-vdW-DF2, 0.50 (55%) in r²SCAN+rVV10, 0.35 (39%) in optB88-vdW and 0.16 (18%) in RPBE. On average rev-vdW-DF2 put the 7 from the gas 0.56 eV (77%) too low, the 5 splittings on the surface 0.29 eV (31%) too low and the 3 recombinations 0.28 eV (22%) too high. In rev-vdW-DF2, 29 differences between them of over 0.2 eV (0.87 on average) were 58% off, and 86% had the right sign. So rev-vdW-DF2 missed our pass mark (0.2 eV and 25%, with differences under 50% off and 85% right in sign). RPBE met it. Trends between faces are barely tested. No measured case had a halogen, a precursor or a large ligand, or was on Mo or a silicide.", "No measured case had B, Si, P, a bare cluster or a C–C scission, and the error in an energy of formation grows with each atom.", "A random 162 steps were searched again on PET-MAD alone, about three times as hard and from another seed. In rev-vdW-DF2 its top was over 0.1 eV lower (about 14% of a typical barrier) in 24, and that much higher in 11. Only 10 of the lower ones were converged saddles that lead to the products, and those were at most 0.5 eV lower.", "As a test of the program alone, VASP made r²SCAN+rVV10 single points on the same structures for 1099 steps of smaller fragments without spin. Its barriers differed from our DFT code's by a mean 0.004 eV (0.6% of their mean size), and by at most 0.03."], "outcome": "The top is a saddle that was converged on DFT's forces, with a negative curvature along its mode. DFT relaxations from its two sides gave the structures before and after it. Those could stop at 0.05 eV/Å, so either may be a shelf and no true minimum.", "top_above_the_reactants_eV": {"rev-vdW-DF2": 1.24, "r²SCAN+rVV10": 1.44, "optB88-vdW": 1.29, "RPBE": 1.23, "range": "0.21 eV, 16% of their mean size (0.20 eV without RPBE)"}, "reaction_energy_eV": {"rev-vdW-DF2": 0.53, "r²SCAN+rVV10": 0.39, "optB88-vdW": 0.73, "RPBE": 0.67, "range": "0.34 eV, 59% of their mean size (0.34 eV without RPBE)", "signs": "agree"}, "rates": {"about": "By transition-state theory, at kT/h over the highest in free energy of the top and the two sides, with no tunnelling, diffusion or count of equivalent paths. Where two fragments meet, a constant is per site, and is to be multiplied by both coverages. The adsorbate's atoms vibrate harmonically on a rigid slab, with imaginary modes and those under 50 cm⁻¹ raised to that, which understates the entropy of what is loosely bound.", "°C": [200, 300, 400], "forward": {"rev-vdW-DF2_zero_point_change_to_the_top_eV": -0.05, "rev-vdW-DF2_prefactor_over_the_top_at_300_°C_per_s": "1.1e+13", "log10_rate_constant_per_s": {"rev-vdW-DF2": [0.3, 2.6, 4.2], "r²SCAN+rVV10": [-1.8, 0.9, 2.7], "optB88-vdW": [-0.3, 2.1, 3.8], "RPBE": [0.4, 2.7, 4.3], "range": [2.2, 1.8, 1.6], "range_without_RPBE": [2.1, 1.7, 1.5]}}, "backward": {"rev-vdW-DF2_zero_point_change_to_the_top_eV": -0.05, "rev-vdW-DF2_prefactor_over_the_top_at_300_°C_per_s": "1.2e+13", "log10_rate_constant_per_s": {"rev-vdW-DF2": [6.0, 7.3, 8.2], "r²SCAN+rVV10": [2.5, 4.4, 5.7], "optB88-vdW": [7.6, 8.6, 9.3], "RPBE": [7.6, 8.6, 9.3], "range": [5.1, 4.2, 3.6], "range_without_RPBE": [5.1, 4.2, 3.6]}}}, "in_rev-vdW-DF2": {"apart": {"BBB*": "B to 2 Ru and 1 Si (×2); B to 2 Ru and 2 Si", "B*": "B to 3 Ru and 2 Si", "B2*": "B to 2 Ru and 2 Si; B to 2 Ru and 1 Si"}, "along_the_path": {"before": {"eV_against_the_top_on_the_structures_mesh": -0.26, "parting_B1–B2_Å": 1.74, "bonded": "B to 2 Ru and 1 Si (×3)"}, "top": {"eV_against_the_top_on_the_structures_mesh": 0.0, "parting_B1–B2_Å": 2.36, "bonded": "B to 2 Ru and 1 Si (×3)"}, "after": {"eV_against_the_top_on_the_structures_mesh": -0.31, "parting_B1–B2_Å": 3.41, "bonded": "B to 2 Ru and 2 Si; B to 2 Ru and 1 Si (×2)"}}, "at_the_top": {"bonds_to_the_slab_Å": {"B1–Si(s)": [1.99], "B1–Ru(s)": [2.11, 2.11], "B2–Si(s)": [1.95], "B2–Ru(s)": [2.25, 2.25], "B3–Si(s)": [1.96], "B3–Ru(s)": [2.19, 2.19]}, "own_bonds_Å": {"B2–B3": 1.62}, "bader_charge_e": -1.54, "bader_charges_e": {"B1": -0.34, "B2": -0.52, "B3": -0.68}, "work_function_eV": {"clean": 5.14, "with_it": 5.28}, "d_band_centre_of_the_bonded_atoms_when_clean_eV": -1.33, "largest_move_of_a_slab_atom_Å": 1.04, "wavenumbers_cm-1": "143 270 330 363 429 436 577 620 1057", "structure_Å": "B1 0.00 0.00 1.24; B2 1.92 -1.36 1.30; B3 3.24 -2.29 1.36; Si(s) 1.02 -0.72 -0.31; Ru(s) 0.13 1.66 -0.05; Ru(s) -1.53 -0.68 -0.05; Ru(s) 1.84 -3.12 -0.09; Ru(s) 3.56 -0.70 -0.09; Si(s) 4.80 -3.39 0.92"}}, "doubts": ["Some of these results are doubtful; see the notes after them."], "notes_on_the_results": {"doubts": ["BBB* moves an atom of the slab by 1.11 Å, so it doesn't simply lie on the face as that was cut.", "On a rigid slab the saddle has no imaginary mode, so its lowest one is left out of the rates.", "The top moves an atom of the slab by 1.04 Å, so it doesn't simply lie on the face as that was cut."]}, "run_times": ["a search for a fragment's poses with the learned potential PET-MAD (67 atoms): 185 s on 16 vCPUs (AMD EPYC).", "a search for a step's saddles with the learned potential PET-MAD (67 atoms): 1,378 s on 16 vCPUs (Intel Xeon).", "rev-vdW-DF2 search for a saddle and its ends in our DFT code, with the learned potential PET-MAD choosing the steps, 2 runs (67 atoms): 154 to 932 s each on 16 vCPUs (AMD EPYC).", "rev-vdW-DF2 relaxation of a slab in our DFT code (64 atoms): 22 s on 16 vCPUs (AMD EPYC).", "rev-vdW-DF2 single point on a slab in our DFT code, with a search for lower electronic states, 3 runs (64 to 67 atoms): 17 to 189 s each on 16 vCPUs (AMD EPYC).", "r²SCAN+rVV10 single point on a slab in our DFT code, with a search for lower electronic states, 2 runs (64 to 67 atoms): 74 to 117 s each on 16 vCPUs (AMD EPYC, Intel Xeon).", "optB88-vdW single point on a slab in our DFT code, with a search for lower electronic states, 2 runs (64 to 67 atoms): 22 to 28 s each on 16 vCPUs (AMD EPYC).", "RPBE single point on a slab in our DFT code, with a search for lower electronic states, 2 runs (64 to 67 atoms): 24 to 33 s each on 16 vCPUs (AMD EPYC, Intel Xeon).", "searches for saddles and their ends with a learned potential, and not DFT (67 atoms): 7 s on one shared H100.", "rev-vdW-DF2 force constants of an adsorbate by finite differences in our DFT code (67 atoms): 157 s on 16 vCPUs (AMD EPYC)."]}